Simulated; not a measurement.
{"formula": "ZnZrF6", "space_group": "Fm-3m", "property": "infrared spectrum", "method": {"name": "r²SCAN, from the harmonic vibrations at Γ and the Born charges", "program": "dft", "known_error": "In our tests of r²SCAN on 200 measured infrared and Raman lines of 41 crystals, half of the frequencies were within 1.6% and nine in ten within 7%, soft ones worst, but no intensity was compared with a measurement."}, "notes": ["By symmetry, the optical modes are A1g + Eg + T2g, seen in Raman spectra alone; 3T1u, seen in infrared spectra alone; and T1g + T2u, seen in neither.", "Only a few kinds of bond are examined in naming a mode's motion, so it may also stretch others.", "The lines are at their harmonic, transverse frequencies, and a negative one is imaginary. Stability away from Γ wasn't calculated. Intensities are areas, averaged over directions and for a mole of the formula as it's written. A relative one has the largest as 100, and is null where symmetry forbids the line. Only the main shares of the kinetic energy are given.", "The remaining notes are on the crystal's structure and ground state.", "The gap of a halide in r²SCAN is typically 25 to 35% too narrow, by our tests."], "caution": "Some of these results are doubtful; see the notes after them.", "structure": {"cell": {"a": 8.054}, "sites": [["Zn", "4a", 0, 0, 0], ["Zr", "4b", 0.5, 0.5, 0.5], ["F", "24e", 0.2502, 0, 0]], "relaxed_in": "r²SCAN", "starting_structure": "a calculated one from the Materials Project"}, "values": {"infrared_active_lines": 3, "strongest_line_cm-1": null, "as_calculated_for_the_unstable_structure": {"strongest_line_cm-1": 512, "its_intensity_km_per_mol": 2209, "total_intensity_km_per_mol": 2988, "highest_polar_longitudinal_frequency_cm-1": 645, "lines": [{"frequency_cm-1": -31, "symmetry": "T1g", "relative_intensity": null, "raman_active": false, "kinetic_energy": "F 100%"}, {"frequency_cm-1": 127, "symmetry": "T2u", "relative_intensity": null, "raman_active": false, "kinetic_energy": "F 100%"}, {"frequency_cm-1": 169, "symmetry": "T1u", "relative_intensity": 35, "raman_active": false, "kinetic_energy": "F 63%, Zn 31%"}, {"frequency_cm-1": 240, "symmetry": "T2g", "relative_intensity": null, "raman_active": true, "kinetic_energy": "F 100%"}, {"frequency_cm-1": 266, "symmetry": "T1u", "relative_intensity": 0, "raman_active": false, "kinetic_energy": "Zn 45%, Zr 43%"}, {"frequency_cm-1": 468, "symmetry": "Eg", "relative_intensity": null, "raman_active": true, "kinetic_energy": "F 100%", "motion": "stretches Zr–F and Zn–F"}, {"frequency_cm-1": 512, "symmetry": "T1u", "relative_intensity": 100, "raman_active": false, "kinetic_energy": "F 82%, Zr 18%", "motion": "stretches Zr–F"}, {"frequency_cm-1": 663, "symmetry": "A1g", "relative_intensity": null, "raman_active": true, "kinetic_energy": "F 100%", "motion": "stretches Zr–F and Zn–F"}]}}, "ground_state": {"method": "r²SCAN", "program": "dft", "energy_above_hull_meV_per_atom": 19, "magnetic_order": "none"}, "notes_on_the_results": {"notes": ["No line or strength counts as a value, since the structure is unstable.", "The Born charges, as means over directions and each element's atoms, are 2.61 for Zn, 4.68 for Zr and −1.21 for F. A line's dipole needn't follow from the mean Born charges, since their principal values run from −2.37 to −0.64 for F. A flat surface's strongest phonon polariton, at which the permittivity is −1, lies at 603 cm⁻¹.", "An imaginary frequency means that in r²SCAN the crystal would distort along that vibration. Moving the atoms along the vibration at 31i cm⁻¹ would lower the space group to I4/m, R-3 or C2/m, or further, depending on how its components are combined."]}, "run_times": {"this_property": ["r²SCAN DFPT Γ-point phonons, permittivity and Born charges with their ground state (8 atoms, 4×4×4 k-mesh, further k-points of its own for the field's response): 27 s on 4 vCPUs (AMD EPYC)."]}}